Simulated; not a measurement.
{"material": "amorphous Zn₄₄Si₃₀W₂₀In₆ oxide", "nominal_atomic_percent": {"In": 2.2, "O": 63.37, "Si": 10.99, "W": 7.33, "Zn": 16.12}, "how_its_cells_were_made": "The learned potential PET-MAD-S 1.6 cooled 6 melts of about 99 atoms (starting temperature 3100 to 4000 K) at 67 to 88 K/ps, with its pressure corrected to DFT's, to 45% of their starting temperature, and then to 300 K in a few ps. VASP, in r²SCAN+rVV10 without spin, then relaxed each glass's atoms and volume at 0 K. Springs kept the hot anions from pairing. So fast a quench leaves more disorder than a real glass has, and the composition may really crystallise or unmix.", "cell": "Number 1 of 6. One cell's values scatter about the glass's.", "atoms_in_the_cell": {"In": 2, "O": 62, "Si": 11, "W": 7, "Zn": 16}, "structure": {"method": "A learned potential's quench, last relaxed in r²SCAN+rVV10 by our DFT code.", "cubic_cell_side_angstrom": 10.9, "positions_angstrom": {"In": [[5.3, 10.89, 4.05], [5.92, 5.45, 6.98]], "O": [[6.55, 5.14, 2.81], [9.1, 10.5, 0.17], [10.11, 7.94, 0.32], [0.9, 1.02, 8.68], [4.46, 0.14, 5.96], [0.35, 8.53, 4.23], [4.76, 2.67, 10.65], [8.51, 0.96, 6.53], [10.36, 6.87, 6.52], [4.31, 8.98, 7.51], [9.56, 2.53, 8.79], [6.03, 2.83, 2.01], [3.5, 6.69, 3.34], [1.87, 2.15, 0.3], [0.77, 4.26, 8.36], [3.96, 0.2, 0.35], [4.88, 6.83, 6.01], [7.53, 4.04, 10.25], [3.35, 2.6, 5.05], [1.6, 2.11, 3.07], [6.6, 2.23, 8.32], [5.28, 8.73, 3.87], [0.11, 0.66, 1.53], [6.72, 8.66, 10.33], [1.44, 10.55, 5.3], [2.21, 4.87, 5.82], [8.33, 6.97, 3.7], [4.97, 5.7, 0.6], [6.61, 10.34, 7.61], [6.42, 1.74, 4.44], [3.32, 4.06, 2.92], [8.51, 3.46, 4.15], [9.01, 9.28, 6.35], [6.6, 0.74, 10.54], [7.54, 7.24, 7.17], [9.74, 0.48, 3.88], [4.45, 8.25, 1.46], [0.11, 5.51, 0.31], [10.78, 3.34, 1.68], [9.21, 6.39, 9.19], [4.16, 0.55, 8.48], [8.3, 1.65, 1.92], [0.33, 5.61, 3.11], [4.08, 1.35, 2.88], [6.09, 0.0, 2.1], [2.81, 6.92, 7.73], [1.73, 9.68, 10.24], [4.04, 7.99, 9.98], [2.68, 8.22, 5.54], [5.98, 4.27, 5.1], [8.46, 9.51, 2.49], [8.96, 5.22, 1.84], [4.38, 3.92, 7.33], [7.77, 4.54, 7.42], [7.13, 7.07, 1.26], [2.78, 9.27, 3.22], [9.22, 9.09, 8.82], [7.06, 10.12, 5.01], [5.91, 6.27, 9.12], [2.31, 2.48, 7.24], [10.76, 2.51, 6.24], [0.63, 7.15, 9.11]], "Si": [[10.55, 4.92, 1.77], [3.11, 3.63, 6.34], [0.94, 2.1, 1.57], [10.48, 6.7, 10.25], [7.77, 6.12, 2.41], [1.82, 9.14, 4.55], [4.03, 8.17, 3.01], [7.8, 10.45, 6.39], [3.73, 7.7, 6.66], [4.92, 10.48, 7.43], [3.13, 2.52, 3.4]], "W": [[9.13, 7.61, 7.72], [7.91, 3.31, 8.7], [9.26, 0.25, 2.05], [0.4, 2.57, 7.91], [5.54, 7.24, 10.56], [5.41, 1.15, 0.89], [6.77, 3.34, 3.81]], "Zn": [[7.27, 8.62, 3.84], [10.21, 6.9, 4.3], [2.64, 0.86, 6.12], [4.63, 2.43, 8.73], [5.91, 4.05, 0.42], [2.28, 8.13, 9.14], [4.62, 5.39, 2.47], [2.37, 0.73, 10.01], [3.21, 9.34, 0.55], [2.13, 5.37, 3.9], [10.7, 9.67, 10.32], [1.16, 5.94, 7.39], [9.27, 1.96, 5.09], [7.61, 10.27, 9.6], [10.33, 10.07, 5.15], [8.31, 8.55, 0.75]]}}, "density": {"method": "The volume that VASP's r²SCAN+rVV10 gave after the learned potential's quench.", "known_error": "It was 4% from the measured density (root mean square) in 45 oxide glasses and dense films.", "g_per_cm3": 4.95}, "thermal_conductivity": {"method": "Calculated by the harmonic theory of Allen and Feldman, in r²SCAN+rVV10 without spin, by our plane-wave PAW DFT code. That relaxed the cell's atoms again at its volume, to 0.003 eV/Å, and found its force constants by perturbation theory, at 500 eV and Γ. They were interpolated to 4×4×4 wavevectors, with the long-ranged forces of the Born charges. A mode's diffusivity sums its couplings to the others by the heat flux, and we gave that sum's delta function a Gaussian's standard deviation of 1.2 meV, which is four spacings of the lower half of the modes. The modes have Bose–Einstein statistics, and the structure is frozen at every temperature. Anharmonicity, the long free paths of sound waves, any electrons' heat and a film's interfaces are left out.", "known_error": "It usually reads low, and it failed its check on films. For about 55 bulk oxide glasses at room temperature, it gave a median 0.8 of the measured value, and 0.65 to 1.1 for eight in ten. About a quarter of those were measured as diffusivities, which we multiplied by our own heat capacities. For 19 oxide and nitride films the median was 0.8 too, but that range was 0.5 to 1.6, and it predicted the changes between one laboratory's films no better than assuming none. In–Zn and In–Ga–Zn oxides read 0.45 to 0.75, and no oxide of Hf or Zr could be checked. Other temperatures are nearly unchecked, and the cold values can be much lower still, as Si₃N₄'s was at 100 K.", "at_300_k_w_per_m_k": 0.618, "along_x_y_and_z_at_300_k_w_per_m_k": [0.686, 0.6, 0.566], "by_temperature_w_per_m_k": {"100 K": 0.371, "150 K": 0.471, "200 K": 0.537, "250 K": 0.583, "300 K": 0.618, "400 K": 0.664, "500 K": 0.692, "600 K": 0.71}}, "dielectric_response": {"method": "Perturbation theory in r²SCAN+rVV10 by our DFT code, on a shifted 2×2×2 mesh, with the ions' part from the harmonic modes at Γ. One soft mode can dominate that part in a cell.", "known_error": "These weren't themselves checked against measurements. In 356 oxide cells both constants were a median 2% above those of a method in VASP, whose static constant erred by about 25% against measured oxides. That one was 1.6 to 1.8 times too high for five of nine films with much La or Zr, and only 0.4 to 0.6 of the four highest measured constants, those of Nb₂O₅, SrTa₂O₆, LaLuO₃ and a bismuth borate.", "electronic_dielectric_constant": 3.3, "static_dielectric_constant": 10.2, "mean_born_charges_e": {"In": 3.67, "O": -1.85, "Si": 3.32, "W": 5.07, "Zn": 2.23}}, "run_times": ["r²SCAN+rVV10 relaxation, perturbation theory with a field and Allen–Feldman sums in our DFT code (98 atoms): 572 s on 16 vCPUs (AMD EPYC)."]}